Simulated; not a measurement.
{"formula": "Ag2CdSnS4", "space_group": "I-42m", "property": "self-trapping of a carrier as a small polaron", "of": {"carrier": "hole"}, "method": {"name": "r²SCAN+rVV10 supercell at one k-point, searched from several distortions in PBEsol, with the carrier's self-interaction avoided by taking its energy from an orbital of the distorted, neutral cell and its forces from a run with a twentieth of it", "program": "VASP 6.6.1, with our DFT code for the permittivities", "known_error": "In 34 cases in oxides and halides, of which only three were free holes, it agreed with measurement on whether a carrier traps itself."}, "notes": ["A starting distortion around a single atom was calculated for S and Ag, and for no other element.", "The values leave out spin–orbit coupling.", "The remaining notes are on the crystal's structure and ground state.", "r²SCAN+rVV10 puts Cu's and Ag's filled d levels too high, so such a compound's gap is typically 0.6 to 1.1 eV too narrow, and can close."], "caution": "The crystal's structure or ground state is in some doubt; see the notes after the results.", "structure": {"cell": {"a": 5.705, "c": 11.887}, "sites": [["Ag", "4d", 0, 0.5, 0.25], ["Cd", "2a", 0, 0, 0], ["Sn", "2b", 0, 0, 0.5], ["S", "8i", 0.24, 0.24, 0.3784]], "relaxed_in": "r²SCAN+rVV10", "starting_structure": "a calculated one from the Alexandria database"}, "values": {"trapping_energy_eV": 0.0}, "ground_state": {"method": "r²SCAN+rVV10", "program": "our DFT code", "energy_above_hull_meV_per_atom": 13, "magnetic_order": "none"}, "notes_on_the_results": {"notes": ["The supercell has 48 atoms, and its images lie 10.8 Å apart. In that cell, at one mean-value k-point, away from Γ, VASP relaxed four starting distortions with PBEsol, in which none bound the hole, and then the likeliest of them with r²SCAN+rVV10. In r²SCAN+rVV10, at that k-point, the undistorted cell's highest filled orbital is 51% on S and 44% on Ag, counting only what lies within spheres about the atoms.", "No self-trapped hole was found. From the likeliest starting structure it spread too far to count as localised in both functionals, even when the forces that it exerts on the atoms were artificially increased. So the trapping energy is given as 0. A large polaron, wider than the cell, isn't ruled out.", "The remaining notes are on the crystal's structure and ground state.", "Another structure of this formula, one from OQMD in space group Pc, lies 7 meV per atom below the crystal."]}, "run_times": {"this_property": ["Our DFT code, r²SCAN single point, 2 runs (8 atoms): 8 s (75 k-points) and 12 s (200 k-points) on 4 vCPUs (AMD EPYC).", "Our DFT code, r²SCAN single point with band energies, 2 runs (8 atoms, 147 k-points): 12 s (bands at 3 k-points) and 25 s (bands at 70 k-points) on 4 vCPUs (AMD EPYC).", "Our DFT code, r²SCAN DFPT Γ-point phonons, permittivity and Born charges with their ground state (8 atoms, 200 k-points, 600-point k-mesh for the density and further k-points of its own for the field's response): 59 s on 16 vCPUs (AMD EPYC)."]}}